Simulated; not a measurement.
{"formula": "MgRhSb", "space_group": "Pnma", "property": "Mössbauer parameters", "of": {"nucleus": "121Sb"}, "method": {"name": "r²SCAN", "program": "dft", "known_error": "In our tests its isomer shifts missed 16 measured ones by 0.5 mm/s on average, and its quadrupole couplings missed 83 measured ones of various elements, three of them Sb's, by 10% in the median."}, "notes": ["The parameters are for atoms at rest. Velocities are for the γ ray of 37.13 keV. The coupling is eQVzz, for the ground level's tabulated quadrupole moment Q of −543 mb (Stone, IAEA, INDC(NDS)-0833, 2021).", "The isomer shift is against InSb, from the density at the nucleus by a straight line that is fitted to the measured shifts of 16 sites. In our tests that line put InSb itself at +0.47 mm/s, and not at zero. How well it ranks similar crystals hasn't been tested.", "Spin–orbit coupling is left out, which can move the gradients at and beside Sb. In our tests it moved some heavy elements' by next to nothing, and Bi's in Bi₂Se₃ by over half."], "caution": "The crystal's structure or ground state is in some doubt; see the notes after the results.", "structure": {"cell": {"a": 7.042, "b": 4.532, "c": 7.279}, "sites": [["Mg", "4c", 0.0237, 0.25, 0.2064], ["Rh", "4c", 0.3605, 0.25, 0.9507], ["Sb", "4c", 0.2269, 0.25, 0.6107]], "relaxed_in": "r²SCAN", "starting_structure": "a calculated one from the Alexandria database"}, "values": {"sites": {"Sb": {"isomer_shift_mm_per_s": 1.82, "quadrupole_coupling_mm_per_s": -4.11, "Vzz_1e21_V_per_m2": 9.38, "asymmetry": 0.43, "Vzz_axis": "at 49° to its shortest bond (to Rh)"}}}, "ground_state": {"method": "r²SCAN", "program": "dft", "energy_above_hull_meV_per_atom": 88, "magnetic_order": "none"}, "notes_on_the_results": {"notes": ["By Löwdin's projections, Sb's valence shell holds 1.65 s and 3.95 p electrons, of which the p orbital along the axis of Vzz holds 1.31 electrons, and the two across it 1.32 each on average. These counts move charge from anions to cations, so they compare only between sites with like neighbours, and to about 0.03 electron. In our tests an imbalance of under 0.2 electron followed the gradient poorly. In a few test crystals an s electron was worth about −19 mm/s of shift, and a p electron +1.", "The remaining notes are on the crystal's structure and ground state.", "Another structure of this formula, one from OQMD in space group F-43m, lies 57 meV per atom below the crystal."]}, "run_times": {"this_property": ["r²SCAN single point with electric field gradients, 2 runs (12 atoms): 17 s (400 k-points) and 19 s (840 k-points) on 16 vCPUs (Intel Xeon).", "r²SCAN single point (12 atoms, 400 k-points): 17 s on 16 vCPUs (Intel Xeon).", "Together these used 14 vCPU-minutes."]}}